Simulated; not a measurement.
{"material": "amorphous Ti₀.₆Zr₀.₄O₂ on monolayer MoTe₂", "family": "amorphous insulators on monolayer channels", "design": {"channel": "MoTe2", "host": "Ti", "guest": "Zr", "share": 0.4, "nitrogen": 0}, "what": "one periodic stack of amorphous Ti₀.₆Zr₀.₄O₂ and monolayer MoTe₂, with two interfaces", "formula": "Mo12Ti28Zr19H8O98Te24", "method": "A stack is periodic, with one perfect trigonal prismatic sheet of 12 formula units between the two faces of a film of the insulator. The film was melted and quenched alone by the learned potential PET-MAD, with every mass set to 25 u, and four hydrogens on each face, which extra anions balance (two H₂O in an oxide). Restraints kept it within 21 Å, the anions apart, and each hydrogen on an anion near its face. That potential, with D3's dispersion, laid the sheet on the film and set the stack's height. Then r²SCAN+rVV10 relaxed its atoms for up to about eight steps at Γ, and r²SCAN at one other k-point lined up the sheet and the film's middle by the potentials at their atoms. The insulator's edges are medians over 6 cells of the glass alone, which PET-MAD quenched and r²SCAN relaxed. They are from PBE0 with 1/ε∞ of exact exchange, in one snapshot of PET-MAD's zero-point and 300 K vibrations. The sheet is cut from the 2H crystal, as r²SCAN+rVV10 relaxes that. Its edges are the free sheet's in HSE06, each moved as spin–orbit coupling moves r²SCAN's. The code is our DFT code, but for the crystal, the spin–orbit shifts and the glass's ε∞, which are VASP's.", "check_against_measurements": {"summary": "This method failed its check, against 20 barriers for holes by photoemission on MoS₂ and WS₂ of one or more layers. A change of insulator was 1.31 eV off (root mean square), where 0.5 was allowed and predicting no change gives 1.28. The values were 1.0 eV off, and the worst, one each of TiO₂ and ZnO, 2.5 eV. Three changes of channel on silica were 0.95 eV off, against 0.57. Six conduction edges by internal photoemission were from 0.4 eV too low to 1.4 eV too high. These figures are from before hydrogen was tethered to the anions in the melt. The channel's gap, which the barrier for electrons subtracts, is unchecked, as are the density, the permittivity and the bonds.", "properties": {}}, "caveats": ["The barriers rest on the dipoles of the film's faces, which the potential and the assumed amount of hydrogen set, and the standard errors leave that out. The potential feels no long-range field, and nothing keeps a film unpolarised. So a stack's barriers are for the film's middle, between faces whose own can differ by 2 eV. An insulator that is grown on a sheet may meet it quite differently, and its screening of the sheet's gap isn't included.", "A stack has a gap if r²SCAN gives it over 0.3 eV at its one k-point. The others are averaged in, and the mean is unsound if they are the majority.", "By our own rule, a cell is partly crystallised if its cations' strongest Bragg peak is over half a perfect crystal's. Glassy ones have 0.15 to 0.4 of it, and some lie between.", "The hybrid's gaps of these glasses can miss those of real films by about 2 eV either way. Silica's is 9.9 eV against a measured 8.9 (Afanas'ev and Stesmans, 2000).", "The quick quench leaves defects in some films, such as molecules of water, or silicon with under four anions."], "this_stack": {"electron_barrier_ev": 0.159, "hole_barrier_ev": 3.435, "r2scan_gap_at_one_k_point_ev": 0.878}, "mean_of_all_stacks": {"electron_barrier_ev": 0.27, "hole_barrier_ev": 3.325, "percent_with_a_gap": 100.0}, "partly_crystallised": false, "strongest_bragg_peak_of_the_cations": 0.27, "closest_pair_across_without_hydrogen": {"atoms": "Te–O", "angstrom": 3.14}, "hydrogens_on_no_anion": 0, "oxygens_with_two_or_more_hydrogens": 0, "quench_ps": 14.7, "structure_from_learned_potential": {"lattice_angstrom": [[12.271, 0.0, 0.0], [-6.135, 10.627, 0.0], [0.0, 0.0, 25.646]], "sites_fractional": [["Mo", 0.1354, 0.6608, 0.0684], ["Te", 0.8028, 0.3261, 0.9984], ["Te", 0.8027, 0.3278, 0.139], ["Mo", 0.3045, 0.9938, 0.0691], ["Te", 0.9688, 0.6608, 0.998], ["Te", 0.9679, 0.6598, 0.1379], ["Mo", 0.1361, 0.1606, 0.0696], ["Te", 0.7983, 0.8264, 0.002], ["Te", 0.803, 0.8254, 0.1403], ["Mo", 0.3025, 0.4938, 0.07], ["Te", 0.9674, 0.1585, 0.0002], ["Te", 0.9716, 0.1625, 0.1402], ["Mo", 0.4693, 0.8264, 0.0702], ["Te", 0.1361, 0.4932, 0.9991], ["Te", 0.135, 0.4945, 0.1391], ["Mo", 0.4702, 0.3267, 0.069], ["Te", 0.1369, 0.9932, 0.9997], ["Te", 0.1365, 0.9932, 0.1387], ["Mo", 0.6337, 0.6584, 0.0707], ["Te", 0.303, 0.3277, 0.9995], ["Te", 0.3035, 0.3265, 0.1391], ["Mo", 0.803, 0.9943, 0.0719], ["Te", 0.4682, 0.6593, 0.0001], ["Te", 0.4683, 0.6596, 0.1404], ["Mo", 0.6368, 0.1603, 0.0693], ["Te", 0.3047, 0.8271, 0.9989], ["Te", 0.3012, 0.8264, 0.1391], ["Mo", 0.8026, 0.4935, 0.0681], ["Te", 0.471, 0.1602, 0.9986], ["Te", 0.47, 0.1602, 0.1389], ["Mo", 0.9687, 0.8264, 0.0691], ["Te", 0.6352, 0.4945, 0.9986], ["Te", 0.6366, 0.4919, 0.1392], ["Mo", 0.9689, 0.327, 0.0693], ["Te", 0.6382, 0.992, 0.0007], ["Te", 0.6351, 0.9943, 0.1405], ["O", 0.2609, 0.2609, 0.5405], ["O", 0.513, 0.6898, 0.5325], ["O", 0.2669, 0.6464, 0.5521], ["Ti", 0.7253, 0.2551, 0.4622], ["O", 0.922, 0.6876, 0.5555], ["O", 0.5933, 0.107, 0.6263], ["O", 0.5241, 0.4111, 0.5273], ["O", 0.1899, 0.0313, 0.4863], ["O", 0.2082, 0.7924, 0.3497], ["O", 0.5414, 0.7378, 0.7463], ["Ti", 0.6527, 0.0492, 0.8365], ["Ti", 0.0758, 0.7582, 0.6011], ["O", 0.6129, 0.3368, 0.5979], ["O", 0.1331, 0.3678, 0.5455], ["Ti", 0.9045, 0.2573, 0.8017], ["O", 0.6675, 0.1844, 0.3188], ["O", 0.4771, 0.2808, 0.7586], ["O", 0.6625, 0.8688, 0.4737], ["Zr", 0.3079, 0.1872, 0.7078], ["O", 0.2007, 0.6681, 0.4447], ["O", 0.6714, 0.9468, 0.6972], ["Ti", 0.9173, 0.8184, 0.8295], ["O", 0.215, 0.2071, 0.7798], ["O", 0.1578, 0.8043, 0.5328], ["O", 0.9634, 0.6902, 0.453], ["O", 0.9814, 0.7862, 0.6561], ["Ti", 0.5409, 0.0802, 0.3623], ["O", 0.0576, 0.2611, 0.8167], ["Ti", 0.8178, 0.9078, 0.4377], ["O", 0.5424, 0.0064, 0.8896], ["Ti", 0.0854, 0.1151, 0.8266], ["O", 0.5559, 0.7695, 0.6236], ["O", 0.119, 0.1658, 0.8951], ["Zr", 0.0599, 0.4718, 0.5702], ["O", 0.9539, 0.8768, 0.4237], ["O", 0.2552, 0.7554, 0.7466], ["Ti", 0.9244, 0.1669, 0.6891], ["Zr", 0.6375, 0.1034, 0.7063], ["O", 0.7986, 0.1266, 0.7565], ["O", 0.1336, 0.005, 0.7022], ["Zr", 0.5737, 0.9696, 0.4962], ["O", 0.9219, 0.0216, 0.707], ["O", 0.4646, 0.9339, 0.691], ["O", 0.8418, 0.8768, 0.6143], ["O", 0.3869, 0.4913, 0.6046], ["O", 0.8492, 0.6313, 0.8449], ["Ti", 0.8002, 0.715, 0.648], ["Zr", 0.0232, 0.8637, 0.4966], ["Ti", 0.8677, 0.5715, 0.5035], ["O", 0.4295, 0.808, 0.4647], ["O", 0.2301, 0.312, 0.6944], ["O", 0.3423, 0.6862, 0.6569], ["Ti", 0.285, 0.7747, 0.5102], ["O", 0.072, 0.616, 0.6177], ["O", 0.0859, 0.3714, 0.4314], ["O", 0.2146, 0.1554, 0.6259], ["O", 0.6221, 0.3865, 0.8495], ["O", 0.8105, 0.1774, 0.4971], ["O", 0.4661, 0.9151, 0.3533], ["O", 0.0315, 0.6175, 0.7191], ["Zr", 0.4741, 0.6548, 0.4507], ["O", 0.7059, 0.5339, 0.6599], ["Zr", 0.0432, 0.6681, 0.3253], ["O", 0.0154, 0.5293, 0.3701], ["Zr", 0.7519, 0.1717, 0.5817], ["Ti", 0.062, 0.509, 0.4338], ["O", 0.8625, 0.8805, 0.509], ["O", 0.8055, 0.1707, 0.8585], ["O", 0.2861, 0.2471, 0.4276], ["O", 0.4203, 0.906, 0.5498], ["Ti", 0.5488, 0.2669, 0.5392], ["O", 0.8862, 0.3908, 0.7962], ["O", 0.5184, 0.5202, 0.4291], ["O", 0.5212, 0.2596, 0.4571], ["O", 0.2275, 0.5114, 0.753], ["O", 0.5881, 0.1251, 0.7902], ["O", 0.4682, 0.3616, 0.6701], ["Zr", 0.173, 0.5857, 0.6936], ["O", 0.9254, 0.9789, 0.8071], ["Ti", 0.1724, 0.3448, 0.7557], ["O", 0.6142, 0.1552, 0.5271], ["O", 0.8567, 0.3197, 0.4213], ["Zr", 0.2112, 0.3258, 0.4733], ["Zr", 0.7623, 0.8962, 0.7534], ["O", 0.5315, 0.553, 0.8177], ["Zr", 0.9395, 0.5743, 0.7889], ["O", 0.0326, 0.1667, 0.477], ["O", 0.2183, 0.8545, 0.6432], ["O", 0.391, 0.1077, 0.6708], ["Ti", 0.4057, 0.6482, 0.5914], ["Ti", 0.6793, 0.549, 0.8207], ["Ti", 0.5102, 0.8051, 0.6896], ["O", 0.7634, 0.7629, 0.7053], ["O", 0.3812, 0.6801, 0.837], ["O", 0.6474, 0.9071, 0.8136], ["O", 0.6862, 0.9839, 0.5611], ["O", 0.6788, 0.6554, 0.5895], ["Ti", 0.2583, 0.7146, 0.8154], ["O", 0.6106, 0.0941, 0.4298], ["Ti", 0.2691, 0.9885, 0.8324], ["O", 0.0491, 0.6244, 0.2524], ["O", 0.9916, 0.5124, 0.4992], ["Ti", 0.9291, 0.203, 0.4442], ["O", 0.4217, 0.1256, 0.3627], ["O", 0.9022, 0.6992, 0.3421], ["Zr", 0.406, 0.9922, 0.6245], ["O", 0.8849, 0.3494, 0.5814], ["O", 0.3895, 0.1209, 0.5605], ["Zr", 0.1403, 0.8421, 0.7205], ["O", 0.1169, 0.9782, 0.8442], ["O", 0.0946, 0.6134, 0.8298], ["O", 0.0087, 0.7811, 0.7777], ["Ti", 0.3284, 0.8155, 0.3972], ["O", 0.14, 0.4471, 0.6391], ["O", 0.7316, 0.3949, 0.4988], ["O", 0.7225, 0.4984, 0.3966], ["O", 0.8016, 0.1794, 0.6587], ["O", 0.3289, 0.937, 0.4395], ["Zr", 0.7034, 0.824, 0.5572], ["Zr", 0.0221, 0.0003, 0.6435], ["Ti", 0.5369, 0.7054, 0.8247], ["Ti", 0.5995, 0.4537, 0.4576], ["O", 0.7264, 0.7589, 0.4009], ["Ti", 0.234, 0.1045, 0.555], ["O", 0.0814, 0.9505, 0.5739], ["Zr", 0.2015, 0.3228, 0.611], ["Ti", 0.6204, 0.3939, 0.707], ["O", 0.7287, 0.5081, 0.7605], ["O", 0.8486, 0.0561, 0.4067], ["O", 0.0121, 0.1692, 0.6286], ["O", 0.0175, 0.3095, 0.7277], ["O", 0.2931, 0.8587, 0.8522], ["O", 0.7505, 0.7514, 0.8072], ["Ti", 0.8337, 0.6931, 0.4045], ["O", 0.6035, 0.7431, 0.8919], ["O", 0.3971, 0.6848, 0.3816], ["O", 0.6738, 0.2869, 0.7043], ["O", 0.7407, 0.6055, 0.4783], ["O", 0.3959, 0.1396, 0.8558], ["Zr", 0.5554, 0.4718, 0.6053], ["O", 0.2811, 0.993, 0.7637], ["Zr", 0.3475, 0.1269, 0.4313], ["Ti", 0.5312, 0.2388, 0.8164], ["O", 0.9124, 0.8376, 0.9008], ["O", 0.3197, 0.5146, 0.4718], ["H", 0.7516, 0.1977, 0.3184], ["H", 0.089, 0.5913, 0.2304], ["H", 0.448, 0.7174, 0.3507], ["H", 0.7099, 0.4577, 0.3634], ["H", 0.6941, 0.7899, 0.8936], ["H", 0.1601, 0.1281, 0.9137], ["H", 0.9743, 0.9215, 0.9114], ["H", 0.454, 0.9445, 0.8835]]}, "structure_after_r2scan": {"lattice_angstrom": [[12.271, 0.0, 0.0], [-6.135, 10.627, 0.0], [0.0, 0.0, 25.646]], "sites_fractional": [["Mo", 0.1169, 0.6852, 0.0743], ["Te", 0.7831, 0.3457, 0.0034], ["Te", 0.7846, 0.348, 0.1456], ["Mo", 0.2901, 0.0138, 0.0749], ["Te", 0.9501, 0.6799, 0.003], ["Te", 0.9495, 0.6804, 0.145], ["Mo", 0.1173, 0.1853, 0.0747], ["Te", 0.7809, 0.8481, 0.006], ["Te", 0.7835, 0.8452, 0.1464], ["Mo", 0.2894, 0.514, 0.0745], ["Te", 0.949, 0.1788, 0.0039], ["Te", 0.9528, 0.1825, 0.1465], ["Mo", 0.4471, 0.8423, 0.0757], ["Te", 0.1174, 0.5134, 0.0058], ["Te", 0.1178, 0.5134, 0.1412], ["Mo", 0.4474, 0.3424, 0.0745], ["Te", 0.1182, 0.013, 0.0076], ["Te", 0.1174, 0.0133, 0.1428], ["Mo", 0.6152, 0.6827, 0.0753], ["Te", 0.2848, 0.3474, 0.0035], ["Te", 0.285, 0.3469, 0.1453], ["Mo", 0.7888, 0.015, 0.077], ["Te", 0.4506, 0.6808, 0.0036], ["Te", 0.4499, 0.6792, 0.1464], ["Mo", 0.6175, 0.1842, 0.0754], ["Te", 0.2861, 0.8471, 0.0038], ["Te", 0.2831, 0.8463, 0.1459], ["Mo", 0.7877, 0.5135, 0.0741], ["Te", 0.4524, 0.1801, 0.0036], ["Te", 0.4509, 0.1804, 0.146], ["Mo", 0.9453, 0.8416, 0.0745], ["Te", 0.6169, 0.5142, 0.0055], ["Te", 0.6174, 0.5125, 0.1432], ["Mo", 0.9458, 0.3419, 0.0745], ["Te", 0.6196, 0.0137, 0.008], ["Te", 0.6169, 0.0139, 0.1448], ["O", 0.2671, 0.2568, 0.5387], ["O", 0.5169, 0.6852, 0.5315], ["O", 0.2731, 0.6437, 0.5515], ["Ti", 0.7311, 0.2506, 0.4608], ["O", 0.9276, 0.6826, 0.5538], ["O", 0.599, 0.103, 0.6254], ["O", 0.5313, 0.4085, 0.5265], ["O", 0.1943, 0.0261, 0.4849], ["O", 0.2129, 0.7857, 0.3479], ["O", 0.549, 0.7339, 0.7448], ["Ti", 0.6587, 0.0452, 0.8353], ["Ti", 0.0823, 0.7545, 0.6001], ["O", 0.6172, 0.3322, 0.597], ["O", 0.1422, 0.3666, 0.5442], ["Ti", 0.9096, 0.2545, 0.8002], ["O", 0.6691, 0.1731, 0.3147], ["O", 0.4804, 0.2743, 0.7573], ["O", 0.6664, 0.8633, 0.4726], ["Zr", 0.3124, 0.1822, 0.708], ["O", 0.2097, 0.6679, 0.4439], ["O", 0.6775, 0.9426, 0.6956], ["Ti", 0.9193, 0.8134, 0.8303], ["O", 0.2189, 0.2017, 0.7797], ["O", 0.1629, 0.7991, 0.5314], ["O", 0.9688, 0.685, 0.4511], ["O", 0.987, 0.7821, 0.6545], ["Ti", 0.5453, 0.0754, 0.36], ["O", 0.0623, 0.258, 0.8143], ["Ti", 0.822, 0.9012, 0.4365], ["O", 0.5481, 0.0031, 0.8876], ["Ti", 0.0881, 0.1091, 0.8272], ["O", 0.561, 0.7646, 0.6227], ["O", 0.1119, 0.1613, 0.8947], ["Zr", 0.0666, 0.4681, 0.5693], ["O", 0.9594, 0.8724, 0.4227], ["O", 0.2622, 0.7533, 0.7457], ["Ti", 0.9323, 0.166, 0.6874], ["Zr", 0.6439, 0.0992, 0.7057], ["O", 0.8056, 0.1226, 0.7551], ["O", 0.1376, 0.0001, 0.7006], ["Zr", 0.5806, 0.9673, 0.4942], ["O", 0.9265, 0.0186, 0.7045], ["O", 0.471, 0.9313, 0.6906], ["O", 0.8475, 0.8733, 0.6125], ["O", 0.3927, 0.4871, 0.6037], ["O", 0.8544, 0.6278, 0.8433], ["Ti", 0.8059, 0.7106, 0.6467], ["Zr", 0.0284, 0.8595, 0.4953], ["Ti", 0.8745, 0.5669, 0.5019], ["O", 0.4358, 0.8062, 0.4634], ["O", 0.2348, 0.3048, 0.6934], ["O", 0.3478, 0.6832, 0.6561], ["Ti", 0.2921, 0.772, 0.5093], ["O", 0.0761, 0.6112, 0.6165], ["O", 0.0911, 0.3657, 0.4291], ["O", 0.2185, 0.1501, 0.6238], ["O", 0.628, 0.3809, 0.8473], ["O", 0.8134, 0.1697, 0.4951], ["O", 0.4719, 0.9116, 0.3511], ["O", 0.0389, 0.6172, 0.7183], ["Zr", 0.4798, 0.6522, 0.4499], ["O", 0.711, 0.5293, 0.6584], ["Zr", 0.0457, 0.6607, 0.324], ["O", 0.0177, 0.5252, 0.3717], ["Zr", 0.7573, 0.1658, 0.5811], ["Ti", 0.0737, 0.5079, 0.4329], ["O", 0.8667, 0.8748, 0.5075], ["O", 0.8109, 0.1698, 0.8565], ["O", 0.29, 0.2427, 0.4265], ["O", 0.4267, 0.9042, 0.5481], ["Ti", 0.5538, 0.2621, 0.538], ["O", 0.8903, 0.3876, 0.7922], ["O", 0.5243, 0.5178, 0.429], ["O", 0.5255, 0.256, 0.4565], ["O", 0.2345, 0.5065, 0.751], ["O", 0.5938, 0.12, 0.7882], ["O", 0.4738, 0.3586, 0.6693], ["Zr", 0.1789, 0.582, 0.6934], ["O", 0.9306, 0.9755, 0.8043], ["Ti", 0.1781, 0.3393, 0.7553], ["O", 0.6203, 0.1518, 0.526], ["O", 0.8599, 0.3108, 0.4193], ["Zr", 0.215, 0.3222, 0.472], ["Zr", 0.7695, 0.8938, 0.7526], ["O", 0.5368, 0.5478, 0.8147], ["Zr", 0.945, 0.5717, 0.7881], ["O", 0.0365, 0.1636, 0.4766], ["O", 0.2239, 0.8501, 0.6421], ["O", 0.393, 0.1027, 0.6687], ["Ti", 0.4105, 0.644, 0.591], ["Ti", 0.6826, 0.5431, 0.8198], ["Ti", 0.5167, 0.8017, 0.6889], ["O", 0.771, 0.7603, 0.7036], ["O", 0.3887, 0.6799, 0.8341], ["O", 0.654, 0.9032, 0.8121], ["O", 0.6911, 0.9791, 0.5599], ["O", 0.6846, 0.6515, 0.5882], ["Ti", 0.2643, 0.7131, 0.8147], ["O", 0.614, 0.0905, 0.4285], ["Ti", 0.2712, 0.9858, 0.8325], ["O", 0.0413, 0.6007, 0.2547], ["O", 0.9998, 0.5087, 0.4974], ["Ti", 0.9327, 0.1973, 0.4419], ["O", 0.4285, 0.1241, 0.3615], ["O", 0.9064, 0.6944, 0.3408], ["Zr", 0.4118, 0.988, 0.6239], ["O", 0.8918, 0.3436, 0.5789], ["O", 0.3951, 0.1172, 0.5589], ["Zr", 0.145, 0.8384, 0.7204], ["O", 0.1177, 0.9727, 0.8457], ["O", 0.1004, 0.608, 0.8272], ["O", 0.0156, 0.7802, 0.7776], ["Ti", 0.3336, 0.8122, 0.395], ["O", 0.1477, 0.4443, 0.6377], ["O", 0.7381, 0.3908, 0.4973], ["O", 0.7273, 0.4942, 0.3952], ["O", 0.8077, 0.1774, 0.6577], ["O", 0.3346, 0.9344, 0.4373], ["Zr", 0.7089, 0.8198, 0.5562], ["Zr", 0.0269, 0.9969, 0.642], ["Ti", 0.5449, 0.7024, 0.8237], ["Ti", 0.6048, 0.4499, 0.4568], ["O", 0.7308, 0.7532, 0.3997], ["Ti", 0.239, 0.1003, 0.5538], ["O", 0.0856, 0.9458, 0.5721], ["Zr", 0.2086, 0.3191, 0.61], ["Ti", 0.625, 0.3896, 0.706], ["O", 0.733, 0.5043, 0.759], ["O", 0.8532, 0.0494, 0.4054], ["O", 0.0179, 0.1668, 0.6265], ["O", 0.0249, 0.3081, 0.7256], ["O", 0.2953, 0.8558, 0.8507], ["O", 0.7549, 0.7476, 0.8051], ["Ti", 0.8391, 0.6883, 0.403], ["O", 0.6088, 0.7344, 0.8901], ["O", 0.4018, 0.6824, 0.3806], ["O", 0.6775, 0.2821, 0.7033], ["O", 0.7475, 0.6012, 0.4771], ["O", 0.4009, 0.1358, 0.8547], ["Zr", 0.561, 0.468, 0.6044], ["O", 0.284, 0.9908, 0.7635], ["Zr", 0.3521, 0.1231, 0.4295], ["Ti", 0.536, 0.2326, 0.8151], ["O", 0.9007, 0.8358, 0.8994], ["O", 0.3232, 0.5117, 0.4692], ["H", 0.7256, 0.1568, 0.2948], ["H", 0.0726, 0.5674, 0.2281], ["H", 0.449, 0.7074, 0.3485], ["H", 0.7116, 0.4563, 0.3611], ["H", 0.6977, 0.7833, 0.8981], ["H", 0.1334, 0.1154, 0.9195], ["H", 0.9703, 0.9, 0.9192], ["H", 0.4591, 0.9407, 0.8844]]}, "definitions": "The barrier for holes is the channel's valence edge less the insulator's, and that for electrons is the insulator's conduction edge less the channel's. By our own rule, the glass's valence edge passes over one filled level for every 20 anions, which in oxides usually puts it 0.2 to 0.7 eV under the highest, and with nitrogen can put it further. Its conduction edge passes over up to as many empty levels that are spread over fewer than ten atoms.", "run_times": ["r²SCAN and HSE06 on the channel in our DFT code, 2 runs (3 to 12 atoms): 17 to 235 s each on 16 vCPUs (AMD EPYC, Intel Xeon).", "melt, quench and vibrations of the glass with PET-MAD, 6 runs (105 atoms): 2,243 to 2,755 s each on 4 vCPUs (AMD EPYC).", "r²SCAN relaxation of the glass in our DFT code, 6 runs (105 atoms): 144 to 437 s each on 16 vCPUs (AMD EPYC, Intel Xeon).", "levels of the glass in our DFT code, once with HSE06 and twice with dielectric-dependent PBE0, 6 runs (105 atoms): 324 to 544 s each on 16 vCPUs (AMD EPYC, Intel Xeon).", "melt and quench of the film with PET-MAD, 16 runs (153 atoms): 1,922 to 3,632 s each on 4 vCPUs (AMD EPYC, Intel Xeon).", "relaxation of the sheet on the film with PET-MAD and D3, 16 runs (189 atoms): 472 to 1,123 s each on 4 vCPUs (AMD EPYC).", "r²SCAN+rVV10 relaxation of the stack in our DFT code, 16 runs (189 atoms): 152 to 613 s each on 16 vCPUs (AMD EPYC, Intel Xeon)."]}